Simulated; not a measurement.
{"formula": "MgAl2S4", "space_group": "Pnma", "property": "point defect", "of": {"defect": "Al on S's site", "site": ["S", "4c", 0.0739, 0.25, 0.7711]}, "method": {"name": "HSE06 supercell at one k-point, with the atoms held where r²SCAN left them after a search in PBEsol, and corrected for its size", "program": "VASP 6.6.1, with our DFT code for the band gap and the permittivities, and pydefect 0.10.1 for the correction", "known_error": "This sort of defect wasn't checked systematically, but donors' levels deeper than 0.1 eV were 0.3 eV from measured ones on average, and anion vacancies' 0.5 eV."}, "notes": ["The remaining notes are on the crystal's structure and ground state.", "The gap in r²SCAN is typically 20 to 30% too narrow, by our tests."], "caution": "Some of these results are doubtful; see the notes after them.", "values": {"host_band_gap_eV": 4.06, "stable_charges": [3, 2, 1, 0, -1, -2, -3], "further_charges_may_be_stable": true, "transition_levels": [{"charges": "+3/+2", "above_valence_band_eV": 1.93, "below_conduction_band_eV": 2.13}, {"charges": "+2/+1", "above_valence_band_eV": 1.97, "below_conduction_band_eV": 2.09}, {"charges": "+1/0", "above_valence_band_eV": 2.81, "below_conduction_band_eV": 1.25}, {"charges": "0/-1", "above_valence_band_eV": 3.15, "below_conduction_band_eV": 0.91}, {"charges": "-1/-2", "above_valence_band_eV": 3.64, "below_conduction_band_eV": 0.42}, {"charges": "-2/-3", "above_valence_band_eV": 3.68, "below_conduction_band_eV": 0.39}]}, "structure": {"cell": {"a": 12.549, "b": 7.234, "c": 5.925}, "sites": [["Mg", "4c", 0.2347, 0.25, 0.4979], ["Al", "4a", 0, 0, 0], ["Al", "4c", 0.4149, 0.25, 0.91], ["S", "4c", 0.0739, 0.25, 0.7711], ["S", "4c", 0.4158, 0.25, 0.2868], ["S", "8d", 0.158, 0.5048, 0.2396]], "relaxed_in": "r²SCAN", "starting_structure": "a measured one from the Crystallography Open Database"}, "ground_state": {"method": "r²SCAN", "program": "our DFT code", "energy_above_hull_meV_per_atom": 0, "magnetic_order": "none"}, "notes_on_the_results": {"notes": ["Charges from +3 to −3 were calculated, in a supercell of 112 atoms whose images lie 13.9 Å apart. There, at one mean-value k-point, away from Γ, VASP relaxed 25 defect structures with PBEsol, and then, with r²SCAN, the best at each charge that the defect held. A relaxation stops, often at its first step in the second functional, once it is predicted to gain under 4 meV more in the first or 8 meV in the second, and that gain is counted. One that runs out of steps may have up to 50 meV left. The size correction (after Kumagai and Oba) uses a static permittivity of 9.3 to 10.1 by axis. Of three sites it is on the one that is lowest at a charge of −3, by 0.38 and 0.57 eV in PBEsol. Its other charges were started only there, and on another site its levels may differ.", "VASP then ran HSE06 on seven of the defect's structures and on the perfect cell, with the atoms held. Those are the states that were stable in r²SCAN or might become so, and the hybrid hasn't tested any other charge. The valence-band top is the perfect cell's highest level, moved by r²SCAN's step from its k-point to the true top, and the gap of 4.1 eV is HSE06's by our DFT code.", "As the Fermi level rises through the gap, the defect's charge seems to go from +3 to +2, then +1, then 0, then −1, then −2, then −3. (+3/+2) lies 1.93 eV above the valence-band top and 2.13 eV below the conduction-band bottom. (+2/+1) lies 1.97 eV above the valence-band top and 2.09 eV below the conduction-band bottom. (+1/0) lies 2.81 eV above the valence-band top and 1.25 eV below the conduction-band bottom. (0/−1) lies 3.15 eV above the valence-band top and 0.91 eV below the conduction-band bottom. (−1/−2) lies 3.64 eV above the valence-band top and 0.42 eV below the conduction-band bottom. (−2/−3) lies 3.68 eV above the valence-band top and 0.39 eV below the conduction-band bottom.", "Counting from the valence-band top, the study from r²SCAN's energies, in the same gap, has (+3/+2) at 1.86 eV; (+2/+1) at 2.07 eV; (+1/0) at 2.87 eV; (0/−1) at 3.27 eV; (−1/−2) at 3.61 eV; (−2/−3) at 3.83 eV.", "At a charge of −3, it has 4 Al at 2.50 to 2.59 Å and 1 Mg at 2.81 Å, where S had 3 Al at 2.27 to 2.44 Å and 1 Mg at 2.59 Å, and lies 0.8 Å off the site, and one Al atom has moved 1.3 Å towards the defect's site. At a charge of −2, with one unpaired electron and 54% of the atoms' spin on three Al and one S, it has 4 Al at 2.54 to 2.62 Å, 1 Mg at 2.95 Å and 2 S at 3.04 Å, where S had 3 Al at 2.27 to 2.44 Å and 1 Mg at 2.59 Å, and lies 0.9 Å off the site, and one Al atom has moved 1.2 Å towards the defect's site. At a charge of −1, it has 3 Al at 2.50 to 2.63 Å, 1 S at 2.65 Å and 1 Mg at 2.71 Å, where S had 3 Al at 2.27 to 2.44 Å and 1 Mg at 2.59 Å, and lies 0.7 Å off the site. At a charge of 0, with one unpaired electron and 55% of the atoms' spin on two Al and one S, it has 1 S at 2.54 Å, 3 Al at 2.63 to 2.71 Å and 1 Mg at 2.82 Å, where S had 3 Al at 2.27 to 2.44 Å and 1 Mg at 2.59 Å, and lies 0.7 Å off the site. At a charge of +1, it has 2 S at 2.35 to 2.50 Å and 3 Al at 2.51 to 2.81 Å, where S had 3 Al at 2.27 to 2.44 Å and 1 Mg at 2.59 Å (of which 1 Mg is now 3.54 Å away), and lies 1.2 Å off the site, and one Al atom has moved 0.9 Å off its site.", "No charge more positive than +3 was calculated, though it may reach one, so a level may be missing. Only the nearest neighbours are listed, so longer bonds may be left out.", "The study in r²SCAN has these doubts, which the hybrid hasn't tested. A separate search, for the crystal's doping limits, found this defect lower, with a formation energy at the valence-band top of −5.51 eV at a charge of +5, −4.08 eV at +4, −3.21 eV at +3, −1.55 eV at +2, 0.57 eV at +1 and 6.43 eV at −1, though perhaps on another site. So a stable charge or a level may be missing or wrong here.", "The charges +2 and −2 are stable by 0.02 eV at most, which is within this method's error, so they may not all be stable. HSE06 often makes so wide a gap too narrow, by a few tenths of an eV or, in the widest, by over 2 eV, so levels may lie further from one edge or both than is given, and one just inside the true gap may be missed.", "The remaining notes are on the crystal's structure and ground state.", "Only estimates put some other structures of this formula higher, so one may still be lower. They rest on stored DFT results in ABINIT's r²SCAN, shifted by a fit to the scale of our DFT code's r²SCAN. Only the shift depends on structures that a learned potential relaxed."]}, "run_times": {"this_property": ["Our DFT code, r²SCAN single point (28 atoms, 16 k-points): 13 s on 4 vCPUs (AMD EPYC).", "Our DFT code, HSE06 single point with band energies (28 atoms, 18 k-points, bands at 4 k-points): 3.2 min on 16 vCPUs (AMD EPYC).", "Our DFT code, r²SCAN single point with band energies (28 atoms, 40 k-points, bands at 4 k-points): 18 s on 4 vCPUs (AMD EPYC).", "Our DFT code, r²SCAN DFPT Γ-point phonons, permittivity and Born charges with their ground state (28 atoms, 16 k-points, further k-points of its own for the field's response): 67 s on 16 vCPUs (AMD EPYC).", "pydefect, finite-size charge corrections, 34 runs: 2 to 4 s each on 4 vCPUs, summing to 80 s.", "Its runs, timed or not, include those on the perfect crystal, and the semilocal search for the defect's structures."]}}